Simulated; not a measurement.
{"formula": "KLi4Cu3F12", "space_group": "Im-3", "property": "a calculation that gave no result", "of": {"calculation": "magnetocrystalline anisotropy", "settings": {"functional": "r2SCAN", "self-consistent": false}}, "method": {"name": "magnetocrystalline anisotropy, for the crystal as relaxed in r²SCAN", "program": "dft"}, "notes": ["The remaining notes are on the crystal's structure and ground state.", "Without a U, r²SCAN can turn an insulating oxide or halide with moments into a metal.", "r²SCAN can give a metal moments that are too large, or that the real one lacks, and can choose the wrong order."], "caution": "The crystal's structure or ground state is in some doubt; see the notes after the results.", "structure": {"cell": {"a": 7.452}, "sites": [["K", "2a", 0, 0, 0], ["Li", "8c", 0.25, 0.25, 0.25], ["Cu", "6b", 0, 0.5, 0.5], ["F", "24g", 0, 0.173, 0.3223]], "relaxed_in": "r²SCAN", "starting_structure": "a calculated one from the Alexandria database"}, "ground_state": {"method": "r²SCAN", "program": "dft", "energy_above_hull_meV_per_atom": 28, "magnetic_order": "ferromagnetic", "kind_of_order_is_decided_in_this_method": false}, "notes_on_the_results": {"notes": ["No orbital moments are given, since the spins' response to spin–orbit coupling could not be solved. By its cubic symmetry the crystal has no anisotropy of second order.", "The remaining notes are on the crystal's structure and ground state.", "The magnetic order is undecided, since the lowest states are too close to rank with confidence.", "The ground state's Fermi level lies less than 0.1 eV above a gap of about 0.5 eV, with 2 electrons between them for every 20 atoms, and less than 0.1 eV below a gap of about 1.7 eV, with 1 hole between them for every 20 atoms. A functional without exact exchange, or a high symmetry, can spread out a carrier that the real crystal traps."]}, "run_times": {"this_calculation": ["r²SCAN single point with force-theorem magnetic anisotropy, stopped by an error (20 atoms, 6×6×6 k-mesh, spin-polarised): 29 s on 16 vCPUs (Intel Xeon)."]}}